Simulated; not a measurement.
{"property": "binding of a point defect to a dislocation", "host": "SiC", "host_structure": "4H", "dislocation": "basal 30° Shockley partial", "burgers_vector": "1/3⟨1-100⟩, 1.78 Å long", "line": "⟨11-20⟩", "glide_plane": "(0001)", "core": "C core", "form": "glide set, with its core atoms paired along the line", "defect": "Ta in place of Si", "series": ["Substitutes for Si, and its vacancy, at the basal 30° Shockley partial (C core) in 4H-SiC, by defect", "Ta in place of Si at the dislocations of 4H-SiC, by dislocation"], "definition": "The defect's energy in the perfect crystal less that at its best place found at the core, each over the same cell without it, so that a positive value means attraction. The defect is defined by the atoms added and removed, and may take any shape. The main value has the Fermi level at the middle of each method's own gap, and on each side the charge that HSE06 makes stable there, among those found. The cores' own bands keep their filling.", "cell": "A periodic cell of 896 atoms, 12.3 Å long along the line, has two straight dislocations of opposite sign, joined by a ribbon of single Shockley stacking fault. Each lies 17 Å from the nearest other, and the cell was strained to cancel its mean stress, except along the line. The two cores are chemically unlike. One dislocation takes the defect.", "method": "Plane-wave PAW DFT in our DFT code, at 0 K, with no vibrations or spin–orbit coupling. Every run has a cutoff of 330 eV (the middle of its fade, and below the program's default for many elements) and Gaussian smearing of 0.01 eV. r²SCAN relaxed the structures, at its own lattice. The values in HSE06 and a dielectric-dependent r²SCAN hybrid (15.1% exact exchange, which is 1/ε∞ in r²SCAN) are single points on those. Each supercell's energy follows our DFT code's search for lower electronic states, magnetic ones included. The reference is a perfect supercell of 896 atoms with the same length along the line. Forces are under 0.02 eV/Å, at the k-point (¼, ¼, ¼). Charged cells have Kumagai and Oba's correction, with r²SCAN's static permittivity (a mean of 10.0), and the two cells are aligned by the potential at the atoms farthest from the cores. A charge counts only where our own test finds its carriers bound to the defect, and not spread through the cell or along a core. A carrier that only a hybrid's own relaxation would trap is missed.", "search": "At the core the learned potential PET-MAD made 68 relaxations, from unlike sites and from random leaps. At each charge of the main search another learned potential relaxed 48 starts. DFT relaxed 17 structures: the lowest of those and some sites picked for their strain or bonding, and at other charges its own lowest and some with a bond opened. The perfect crystal was searched likewise, with 6 in DFT.", "known_errors": "This kind of calculation missed its small check against measurements. In Si, r²SCAN binds neutral O 44% and neutral B 90% more strongly than measured, and neutral Au 53% more weakly, though measurements average over sites. A weaker check of sites, mostly against images of nitride alloys, passed with 9 of 10: in eight cases in GaN, AlN and diamond (four from one experiment) r²SCAN puts the solute on the observed side of the core, as its size alone would, and in GaN it picks the dislocation that gathers more Al, but not the one that gathers more Mg. Binding energies in other hosts, and the charge levels, are unchecked. In 15 repeats, a cell with 1.8 times the atoms changed r²SCAN's binding by 0.025 eV (3%) on average, and by up to 0.08 eV (20%) for a charged dopant in GaAs. In 5, a longer line changed it by 0.016 eV (1%) on average. In 29 random cases, two searches from different seeds, one twice as wide and neither with exchanges of atoms, gave main values within 0.05 eV in 25. For a vacancy and an interstitial in SiC they differed by 0.6 and 0.7 eV (19 and 66%). In 6 cases the energy at some charge differed by over 0.1 eV, so the other charges and the levels are less sure. On 67 bindings in 14 semiconductors, r²SCAN in VASP differed by 0.024 eV (2%) on average, and at most by 0.18 eV (43%), for Cu in InP. That leaves out five in which VASP ended in another spin state, and those in which it gave no value. In 58 tests of r²SCAN, PBEsol and RPBE on small cells, these settings gave forces within 0.5% of those at 600 eV with the default cores.", "charge": {"at_the_core": 1, "in_the_perfect_crystal": 1}, "binding_energy_eV": {"r²SCAN": 0.79, "HSE06": 0.8, "dielectric-dependent r²SCAN hybrid": 0.8}, "agreement": "All find attraction. They span 0.01 eV, or 1% of their mean size.", "by_charge": {"+1": {"r²SCAN at the core": "4 C at 1.98–2.10 Å, 0.0 μB", "r²SCAN in the perfect crystal": "4 C at 2.02–2.03 Å, 0.0 μB", "binding_eV": {"r²SCAN": 0.79, "HSE06": 0.8}}, "0": {"r²SCAN at the core": "4 C at 1.90–2.09 Å, 1.0 μB", "r²SCAN in the perfect crystal": "4 C at 2.03–2.11 Å, 1.0 μB", "binding_eV": {"r²SCAN": 1.9, "HSE06": 1.6}}, "−1": {"r²SCAN at the core": "4 C at 1.91–2.18 Å, 0.0 μB", "r²SCAN in the perfect crystal": "4 C at 2.07–2.19 Å, 2.0 μB, and metastable, as freeing carriers to a band gains 0.10 eV"}}, "charge_levels": {"about": "Transitions between the charges that count, in eV above the perfect crystal's valence edge, so with no shallow, hydrogen-like ones. HSE06 has only the charges that r²SCAN makes stable in or near its gap, at the core or in the crystal. The core's are given only within the window in which the clean core stays neutral, as judged by the clean array's bands and by opening a bond to trap two carriers. Here it's narrowed by a deeper trap, which separate runs found by relaxing a guest's charged form without the guest.", "r²SCAN": {"crystal's_gap": 2.61, "in_the_perfect_crystal": {"+1/0": 2.18}, "window": [0.44, 1.7], "at_the_core": {"+1/0": 1.06, "0/−1": 1.47}, "binding_eV_with_the_Fermi_level_at_the_window's_ends": [0.79, 1.65]}, "HSE06": {"crystal's_gap": 3.14, "in_the_perfect_crystal": {"+1/0": 2.51, "0/−1": 3.13}, "window": [0.46, 2.39], "at_the_core": {"+1/0": 1.72, "0/−1": 1.8}, "binding_eV_with_the_Fermi_level_at_the_window's_ends": [0.8, 2.06]}}, "by_place": {"about": "r²SCAN's binding at each unlike place that it relaxed, with the charge 0 there and in the perfect crystal. The crystal has hexagonal and cubic sites, and the reference is the lower, so a place of the other sort includes their difference.", "columns": ["x from the core's middle (Å)", "y", "the clean site's volume (% over the crystal's)", "nearest atoms", "binding (eV)"], "rows": [[-1.6, 0.3, -1.4, "4 C at 1.90–2.09 Å", 1.9], [1.6, 0.3, 1.2, "4 C at 1.89–2.10 Å", 1.84], [1.5, 0.3, 11.6, "4 C at 2.05–2.11 Å", 1.4], [-1.6, 0.2, 9.1, "4 C at 2.06–2.11 Å", 1.36], [-0.3, 2.6, 4.2, "4 C at 2.05–2.13 Å", 0.93], [-0.4, 2.6, 6.1, "4 C at 2.00–2.13 Å", 0.92], [-8.6, 7.7, -0.7, "4 C at 2.03–2.11 Å", 0.08, "between the dislocations"], [-4.4, 0.3, -3.1, "4 C at 1.99–2.09 Å", -0.14]]}, "structures_in_r²SCAN": {"about": "Of the main states. Atoms are given in Å from the guest, with z along the line, and at the core y normal to (0001). The crystal's nearest neighbours are 1.89 Å apart. A Löwdin charge depends on its basis, and suits only a comparison of the two places.", "clean_core": {"period_ang": 6.16, "in_6.16_ang_of_line": {"rings_of_3_4_5_or_7_atoms": {"5": 3}, "atoms_without_their_four_usual_neighbours": {"C bonded to 1 C and 3 Si": 2}}, "shortest_and_longest_bonds_ang": {"Si–C": [1.81, 1.98], "C–C": [1.74, 1.74]}, "least_and_greatest_bond_angle_deg": [89, 128]}, "at_the_core": {"ang_from_the_core's_middle": 2.7, "side": "away from the extra half-plane (stretched)", "clean_site's_Voronoi_volume_percent_over_the_crystal's": 4.2, "clean_site's_neighbours": {"C": 4}, "electron's_potential_energy_at_the_clean_site_over_the_far_atoms'_eV": -0.22, "nearest_atoms": "4 C at 1.98–2.10 Å", "ang_off_its_site": 0.12, "host_atoms_that_moved_over_0.3_bonds": 0, "Lowdin_charge_e": 1.27, "moment_added_to_the_cell_muB": 0.0, "charge_correction_eV": 0.08, "atoms": ["Ta 0.00 0.00 0.00", "C -1.05 -0.57 1.58", "C -0.08 2.04 0.13", "C 1.94 -0.59 0.42", "C -1.16 -0.62 -1.63", "Si 2.73 0.10 -1.16", "Si -1.21 -2.48 1.12", "Si -0.10 0.02 -3.02", "Si 0.85 2.62 -1.41", "Si -0.05 0.06 3.21", "C 0.39 -3.18 0.28", "C 1.73 -0.56 -2.66", "Si -2.86 0.11 1.49", "Si -1.90 2.64 0.04", "Si 0.86 2.63 1.72", "Si 2.06 -2.47 0.63", "Si -2.89 0.10 -1.61", "Si -1.30 -2.48 -1.81", "Si 2.73 0.09 1.97"]}, "in_the_perfect_crystal": {"nearest_atoms": "4 C at 2.02–2.03 Å", "ang_off_its_site": 0.06, "host_atoms_that_moved_over_0.3_bonds": 0, "Lowdin_charge_e": 1.27, "moment_added_to_the_cell_muB": 0.0, "charge_correction_eV": 0.08, "atoms": ["Ta 0.00 0.00 0.00", "C 0.97 -0.61 1.66", "C 0.97 -0.61 -1.66", "C -1.92 -0.61 0.00", "C 0.00 2.03 0.00", "C 0.00 -3.05 0.00", "Si 0.91 -2.50 1.57", "Si 0.91 -2.50 -1.57", "Si -1.82 -2.50 0.00", "Si 0.00 0.07 3.13", "Si 0.00 0.07 -3.13", "Si -2.71 0.07 1.57", "Si -2.71 0.07 -1.57", "Si 2.72 0.07 -1.56", "Si 2.72 0.07 1.56", "Si -0.90 2.60 1.56", "Si -0.90 2.60 -1.56", "Si 1.81 2.60 0.00"]}}, "run_times": ["r²SCAN relaxation of the host alone in the dipole's cell, with a search for lower electronic states, in our DFT code (896 atoms): 552 s on 32 vCPUs (AMD EPYC).", "a search of a defect's sites and shapes, with the learned potential PET-MAD, 2 runs (896 atoms): 259 to 322 s each on 16 vCPUs (AMD EPYC).", "r²SCAN relaxation of the defect in the dipole's cell, with a search for lower electronic states, in our DFT code, 17 runs (896 atoms): 45 to 114 s each on one H100.", "relaxations with a learned potential, and not DFT, 6 runs (896 atoms): 7 to 19 s each on one shared H100.", "r²SCAN relaxation of the host after the guest has left, in the dipole's cell, with a search for lower electronic states, in our DFT code, 2 runs (896 atoms): 35 to 39 s each on one H100.", "HSE06 single point of the defect in the dipole's cell, with a search for lower electronic states, in our DFT code, 3 runs (896 atoms): 71 to 117 s each on one H100.", "HSE06 single point of the host alone in the dipole's cell, with a search for lower electronic states, in our DFT code (896 atoms): 57 s on one H200.", "r²SCAN relaxation of carriers that the clean core traps, in the dipole's cell, with a search for lower electronic states, in our DFT code, 2 runs (896 atoms): 652 to 792 s each on 32 vCPUs (AMD EPYC).", "HSE06 single point of carriers that the clean core traps, in the dipole's cell, with a search for lower electronic states, in our DFT code (896 atoms): 57 s on one H200.", "dielectric-dependent r²SCAN hybrid single point of the defect in the dipole's cell, with a search for lower electronic states, in our DFT code (896 atoms): 122 s on one H100.", "dielectric-dependent r²SCAN hybrid single point of the host alone in the dipole's cell, with a search for lower electronic states, in our DFT code (896 atoms): 78 s on one H200.", "r²SCAN relaxation of the host alone in the perfect supercell, with a search for lower electronic states, in our DFT code (896 atoms): 455 s on 32 vCPUs (AMD EPYC).", "r²SCAN relaxation of the defect in the perfect supercell, with a search for lower electronic states, in our DFT code, 6 runs (896 atoms): 40 to 279 s each on one H100.", "HSE06 single point of the defect in the perfect supercell, with a search for lower electronic states, in our DFT code, 3 runs (896 atoms): 68 to 144 s each on one H100.", "HSE06 single point of the host alone in the perfect supercell, with a search for lower electronic states, in our DFT code (896 atoms): 61 s on one H200.", "dielectric-dependent r²SCAN hybrid single point of the defect in the perfect supercell, with a search for lower electronic states, in our DFT code (896 atoms): 91 s on one H100.", "dielectric-dependent r²SCAN hybrid single point of the host alone in the perfect supercell, with a search for lower electronic states, in our DFT code (896 atoms): 88 s on one H100."]}